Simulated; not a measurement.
{"material": "amorphous SiO₂/largely crystalline HfO₂ with an oxide layer of 50% Ag and 50% Mg", "family": "dipole layers between amorphous silica and largely crystalline hafnia", "design": {"dopant": "Mg", "codopant": "Ag", "share": 50}, "added_cations_1e14_per_cm2": {"Ag": 3.63, "Mg": 3.63}, "method": "Learned potentials made this structure. NEP89 quenched the two films, and PET-MAD relaxed them, and then, with every mass set to 25 u, melted the middle of the stack at 5000 K, held it at 3200 K for 4.5 ps, cooled it to 1400 K in 9 ps and then to 100 K, and relaxed it. r²SCAN at 500 eV (PAW, Γ point, dipole correction) then relaxed it for up to 12 steps, towards 0.12 eV/Å. Atoms tagged 0 stayed where the potentials put them, and those tagged 2 moved as one body. The undoped stacks' and crystalline oxides' values were calculated beforehand in the DFT code, with the same PAW files. A threshold shift is the vacuum step of a blank, which is the same stack with a layer of HfO₂, less this stack's.", "check_against_measurements": "This method missed its check: for six elements, differences between mean shifts were 0.32 V off, where 0.25 was allowed and predicting no change gives 0.44. That supports a large change's direction, and not its size. The other quantities are unchecked. No measured shift was compared for Ag.", "limits": "There is no silicon channel, gate metal or fixed charge, and the layer was put at the interface by hand. The potentials have no explicit long-range electrostatics. PET-MAD's energies favour large dipoles more than r²SCAN's do, so it probably exaggerates differences between layers. The slab's free faces can set its gap. The melt's height is fixed by an assumed volume for each oxide, which the added thickness mostly repeats.", "note": "This is one small glass. Its step scatters from glass to glass by 0.6 to 1.2 V, depending on the layer, so only the mean of many is a prediction. A state's shares are as the DFT code divides it among the atoms, and another division would give other shares.", "zero_of_the_shifts": "The blank only adds HfO₂ to HfO₂, which should shift nothing, yet its vacuum step lies 0.26 ± 0.05 V from that of the stack with no layer, for an unknown cause. So the zero of these shifts is unsure by about that much, and those from the blank were mostly more negative than the measured ones.", "threshold_shift_of_all_cells_V": {"mean": -0.776, "standard_error": 0.081, "cells": 123, "mean_from_the_stack_with_no_layer": -0.506}, "r2SCAN": {"vacuum_step_hafnia_less_silica_eV": -0.897, "slab_gap_eV": 2.966, "highest_filled_state_shares": {"Si": 0.0, "O": 0.4, "Hf": 0.03, "Mg": 0.01, "Ag": 0.56}, "lowest_empty_state_shares": {"Si": 0.05, "O": 0.46, "Hf": 0.05, "Mg": 0.03, "Ag": 0.42}, "threshold_shift_V": -1.015, "largest_force_left_eV_per_angstrom": 0.074, "dopants": {"Ag": {"effective_coordination_number": 2.85, "oxygen_bond_angstrom": 2.241, "share_of_its_oxygens_on_Si": 0.5, "share_of_its_oxygens_on_Hf": 0.5}, "Mg": {"effective_coordination_number": 3.71, "oxygen_bond_angstrom": 1.985, "share_of_its_oxygens_on_Si": 0.46, "share_of_its_oxygens_on_Hf": 0.54}}, "Si_O_Si_bridges": 44, "oxygens_on_one_Si": 8, "O_O_bonds": 0}, "structure_from_the_learned_potentials": {"cell_angstrom": [10.5, 10.5, 28.0], "elements": "Si Si O O O O Si Si O Si Si Si O O Si O O O O O Si Si Si O Si Si O O Si Si O Si O O O O O Si Si O O O O O O O O O O O Si O Si O O O Si O O O Si O O O O O O O O Si Si O O O O O O O O Hf Hf O Hf Hf O O Hf O O Hf Hf O O O Hf O O O O O O O Hf O O Hf Hf Hf Hf O O Hf Hf O O O Hf Hf O O O O O O Hf O O Hf Hf O O O O Hf O O Hf O O O Hf O Hf O O Mg O Ag Ag Mg O Mg O O Ag Ag Mg O", "tags": "01010001011101111101010101100000111011110001101110110101101000011001101012222211222222211221121212121111111222211221222111212212121221111122111111111111111111", "positions_angstrom": [[0.085, 1.847, 6.138], [1.059, 8.137, 9.126], [5.733, 1.923, 8.8], [1.426, 2.642, 11.204], [9.48, 2.924, 5.507], [9.494, 8.159, 6.078], [8.336, 3.964, 6.134], [3.31, 10.469, 14.058], [6.788, 7.422, 5.848], [3.061, 2.58, 11.078], [6.856, 1.918, 9.986], [1.861, 8.525, 11.928], [6.843, 3.628, 5.559], [3.811, 3.278, 12.315], [4.663, 7.77, 11.167], [3.64, 1.034, 10.928], [7.682, 5.088, 12.737], [2.445, 1.249, 14.459], [8.656, 5.58, 6.029], [9.383, 10.069, 12.746], [0.212, 9.227, 6.429], [0.104, 3.634, 11.236], [4.4, 2.756, 8.405], [9.327, 3.159, 12.242], [8.275, 7.118, 6.51], [8.876, 7.298, 9.551], [9.01, 8.654, 10.495], [4.267, 8.167, 5.066], [3.259, 9.254, 5.817], [3.869, 7.798, 8.185], [1.657, 8.867, 5.706], [5.261, 3.991, 5.82], [6.899, 2.752, 13.543], [5.782, 6.781, 11.807], [1.504, 9.018, 10.428], [4.216, 2.88, 5.195], [3.127, 7.443, 11.726], [4.914, 0.349, 11.674], [7.38, 6.455, 11.927], [3.553, 3.289, 9.674], [1.594, 2.156, 5.589], [10.28, 0.24, 5.942], [2.362, 7.375, 8.613], [4.732, 7.784, 9.555], [2.42, 9.614, 12.965], [8.092, 7.309, 8.13], [8.317, 1.635, 9.323], [4.642, 0.661, 13.273], [7.006, 3.276, 10.891], [3.715, 9.208, 7.387], [7.705, 3.472, 12.363], [8.016, 6.267, 10.448], [5.203, 6.975, 5.746], [8.226, 7.619, 12.715], [8.313, 3.641, 7.714], [7.511, 0.022, 14.547], [9.116, 0.005, 14.328], [0.012, 2.103, 7.739], [10.446, 6.963, 9.319], [4.516, 6.73, 7.185], [3.172, 1.799, 5.866], [5.078, 5.465, 5.12], [3.427, 1.845, 7.477], [0.441, 5.087, 11.804], [9.996, 3.651, 9.739], [3.462, 0.288, 5.309], [4.916, 3.97, 7.432], [4.961, 9.255, 11.645], [6.336, 0.822, 11.076], [9.313, 2.744, 8.608], [9.388, 8.611, 12.097], [0.502, 9.185, 8.047], [7.984, 1.264, 17.119], [4.302, 4.257, 21.121], [1.826, 2.502, 22.878], [4.635, 6.007, 22.932], [9.885, 2.5, 22.933], [1.826, 6.004, 22.879], [2.98, 2.431, 19.284], [9.42, 6.062, 17.056], [3.192, 9.504, 21.405], [7.075, 9.506, 22.877], [5.78, 7.753, 22.507], [0.528, 4.249, 22.508], [4.302, 0.755, 21.122], [1.775, 7.755, 20.92], [0.528, 7.75, 22.507], [5.715, 5.726, 18.494], [9.685, 1.535, 14.596], [0.531, 0.75, 22.508], [8.443, 9.503, 21.405], [8.363, 4.192, 17.306], [5.19, 2.405, 15.713], [9.555, 0.751, 21.12], [4.23, 2.338, 17.447], [7.025, 7.75, 20.92], [0.401, 7.958, 12.434], [1.826, 9.502, 22.878], [0.39, 9.608, 19.023], [7.076, 6.006, 22.88], [5.255, 0.37, 17.812], [7.711, 7.178, 16.948], [7.039, 4.307, 18.848], [0.408, 5.725, 18.548], [5.146, 8.079, 17.798], [1.264, 7.716, 18.808], [1.716, 4.175, 18.759], [3.191, 6.006, 21.406], [5.778, 0.753, 22.508], [4.634, 9.503, 22.932], [7.073, 2.502, 22.877], [3.797, 9.521, 17.313], [0.924, 2.154, 15.332], [9.886, 6.001, 22.93], [1.775, 4.253, 20.922], [4.19, 6.079, 15.544], [8.442, 2.5, 21.406], [8.442, 6.001, 21.405], [4.632, 2.507, 22.934], [2.945, 9.581, 19.214], [0.403, 2.533, 19.264], [2.556, 7.797, 17.241], [9.552, 4.249, 21.122], [8.203, 2.494, 19.358], [3.192, 2.506, 21.405], [7.025, 0.752, 20.921], [3.31, 4.195, 17.412], [5.777, 4.254, 22.509], [9.547, 2.532, 17.78], [7.022, 4.255, 20.922], [8.188, 6.041, 19.297], [1.775, 0.756, 20.92], [9.553, 7.752, 21.118], [6.906, 7.592, 18.688], [9.908, 5.972, 15.204], [2.841, 6.025, 19.253], [6.914, 0.857, 18.753], [0.168, 0.964, 17.147], [4.304, 7.755, 21.119], [9.885, 9.501, 22.932], [1.508, 0.766, 18.846], [0.629, 3.53, 16.913], [4.03, 6.243, 17.435], [7.787, 9.483, 19.0], [10.265, 7.831, 17.456], [7.045, 1.727, 15.326], [5.785, 2.725, 18.657], [2.559, 5.03, 14.937], [7.114, 8.55, 15.376], [4.878, 2.691, 13.812], [3.801, 9.569, 15.275], [9.703, 9.683, 17.302], [2.766, 0.891, 17.18], [1.064, 3.752, 14.25], [0.943, 7.759, 15.154], [2.705, 5.244, 12.232], [10.199, 4.984, 13.616], [9.852, 9.48, 15.316]]}, "structure_after_r2SCAN": {"cell_angstrom": [10.5, 10.5, 28.0], "elements": "Si Si O O O O Si Si O Si Si Si O O Si O O O O O Si Si Si O Si Si O O Si Si O Si O O O O O Si Si O O O O O O O O O O O Si O Si O O O Si O O O Si O O O O O O O O Si Si O O O O O O O O Hf Hf O Hf Hf O O Hf O O Hf Hf O O O Hf O O O O O O O Hf O O Hf Hf Hf Hf O O Hf Hf O O O Hf Hf O O O O O O Hf O O Hf Hf O O O O Hf O O Hf O O O Hf O Hf O O Mg O Ag Ag Mg O Mg O O Ag Ag Mg O", "tags": "01010001011101111101010101100000111011110001101110110101101000011001101012222211222222211221121212121111111222211221222111212212121221111122111111111111111111", "positions_angstrom": [[0.085, 1.847, 6.138], [1.05, 8.124, 9.116], [5.733, 1.923, 8.8], [1.391, 2.577, 11.177], [9.48, 2.924, 5.507], [9.494, 8.159, 6.078], [8.336, 3.964, 6.134], [3.268, 10.445, 14.018], [6.788, 7.422, 5.848], [3.027, 2.534, 11.051], [6.854, 1.883, 9.977], [1.85, 8.473, 11.905], [6.843, 3.628, 5.559], [3.755, 3.253, 12.285], [4.658, 7.736, 11.158], [3.631, 0.995, 10.905], [7.643, 5.028, 12.727], [2.37, 1.212, 14.369], [8.656, 5.58, 6.029], [9.358, 10.011, 12.722], [0.212, 9.227, 6.429], [0.066, 3.564, 11.26], [4.4, 2.756, 8.405], [9.271, 3.075, 12.242], [8.275, 7.118, 6.51], [8.875, 7.256, 9.547], [8.997, 8.607, 10.485], [4.267, 8.167, 5.066], [3.259, 9.254, 5.817], [3.869, 7.798, 8.185], [1.657, 8.867, 5.706], [5.261, 3.991, 5.82], [6.818, 2.708, 13.537], [5.78, 6.738, 11.776], [1.486, 8.999, 10.42], [4.216, 2.88, 5.195], [3.116, 7.392, 11.686], [4.904, 0.312, 11.66], [7.377, 6.396, 11.911], [3.534, 3.27, 9.666], [1.594, 2.156, 5.589], [10.28, 0.24, 5.942], [2.362, 7.375, 8.613], [4.738, 7.783, 9.547], [2.421, 9.552, 12.935], [8.092, 7.309, 8.13], [8.316, 1.622, 9.31], [4.615, 0.636, 13.256], [6.967, 3.233, 10.89], [3.715, 9.208, 7.387], [7.654, 3.412, 12.365], [8.026, 6.208, 10.436], [5.203, 6.975, 5.746], [8.224, 7.553, 12.698], [8.313, 3.641, 7.714], [7.445, -0.02, 14.476], [9.058, -0.046, 14.288], [0.012, 2.103, 7.739], [10.449, 6.936, 9.299], [4.516, 6.73, 7.185], [3.172, 1.799, 5.866], [5.078, 5.465, 5.12], [3.427, 1.845, 7.477], [0.395, 5.001, 11.869], [9.974, 3.64, 9.757], [3.462, 0.288, 5.309], [4.916, 3.97, 7.432], [4.95, 9.217, 11.653], [6.327, 0.767, 11.048], [9.313, 2.744, 8.608], [9.377, 8.55, 12.084], [0.502, 9.185, 8.047], [7.749, 1.222, 17.084], [4.03, 4.241, 21.087], [1.554, 2.486, 22.845], [4.363, 5.991, 22.899], [9.613, 2.483, 22.9], [1.554, 5.988, 22.846], [2.734, 2.392, 19.24], [9.182, 6.019, 17.026], [2.92, 9.488, 21.372], [6.803, 9.489, 22.844], [5.508, 7.737, 22.474], [0.256, 4.233, 22.475], [4.03, 0.739, 21.088], [1.503, 7.738, 20.886], [0.256, 7.734, 22.474], [5.484, 5.712, 18.474], [9.651, 1.462, 14.57], [0.259, 0.734, 22.475], [8.171, 9.486, 21.372], [8.136, 4.165, 17.276], [5.028, 2.376, 15.701], [9.283, 0.735, 21.087], [4.011, 2.329, 17.409], [6.753, 7.734, 20.887], [0.392, 7.905, 12.41], [1.554, 9.486, 22.845], [0.15, 9.575, 19.003], [6.804, 5.989, 22.846], [4.987, 0.374, 17.823], [7.445, 7.115, 16.911], [6.807, 4.295, 18.819], [0.163, 5.683, 18.508], [4.893, 8.086, 17.822], [1.005, 7.68, 18.777], [1.478, 4.136, 18.718], [2.919, 5.99, 21.372], [5.506, 0.737, 22.474], [4.362, 9.487, 22.899], [6.801, 2.486, 22.844], [3.569, 9.516, 17.286], [0.869, 2.012, 15.396], [9.614, 5.984, 22.897], [1.503, 4.237, 20.889], [3.994, 6.091, 15.564], [8.17, 2.484, 21.373], [8.17, 5.985, 21.372], [4.36, 2.49, 22.9], [2.704, 9.606, 19.175], [0.143, 2.503, 19.255], [2.303, 7.808, 17.21], [9.28, 4.233, 21.088], [7.966, 2.473, 19.318], [2.92, 2.489, 21.372], [6.753, 0.736, 20.888], [3.106, 4.177, 17.403], [5.505, 4.238, 22.476], [9.321, 2.508, 17.744], [6.75, 4.238, 20.889], [7.948, 6.023, 19.263], [1.503, 0.739, 20.887], [9.281, 7.736, 21.085], [6.668, 7.578, 18.656], [9.739, 5.893, 15.199], [2.578, 6.016, 19.216], [6.672, 0.846, 18.723], [-0.076, 0.919, 17.151], [4.032, 7.739, 21.086], [9.613, 9.484, 22.899], [1.26, 0.739, 18.821], [0.454, 3.466, 16.926], [3.801, 6.253, 17.44], [7.539, 9.467, 18.978], [9.982, 7.793, 17.462], [6.869, 1.637, 15.288], [5.553, 2.72, 18.618], [2.411, 4.954, 14.957], [7.06, 8.596, 15.429], [4.781, 2.685, 13.797], [3.74, 9.575, 15.266], [9.479, 9.649, 17.276], [2.486, 0.916, 17.078], [0.959, 3.616, 14.313], [0.809, 7.642, 15.161], [2.644, 5.21, 12.277], [10.116, 4.851, 13.662], [9.758, 9.422, 15.298]]}, "run_times": ["melt and quench of 2 cells with the learned potential PET-MAD, 64 runs (158 atoms): 2,712 to 5,168 s each on 4 vCPUs (AMD EPYC, Intel Xeon).", "r²SCAN relaxation, 124 runs (158 atoms): 103 to 993 s each on 16 vCPUs (AMD EPYC, Intel Xeon).", "HSE06 single point, 3 runs (158 atoms): 887 to 1,082 s each on 16 vCPUs (Intel Xeon)."]}